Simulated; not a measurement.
{"formula": "SrMg5P4", "space_group": "P-3m1", "property": "phonon spectrum", "method": {"name": "harmonic phonons by finite displacements in r²SCAN", "program": "The DFT code for the forces and phonopy 4.13 for the interpolation, with our own scripts for the force constants and sums", "known_error": "In our tests of r²SCAN on insulators without moments, the highest optical frequency at Γ, without any longitudinal shift, was typically 1.3% from the measured one (91 crystals) and the entropy at 298 K 1.2% (62), with nine in ten within about 6 and 4%, but one soft polar mode was 30% too low."}, "notes": ["The force constants are from frozen waves at 4 distinct wavevectors, on a superlattice that is at least 8 Å across.", "The LO–TO splitting is from Born charges and ε∞ found by perturbation theory with r²SCAN.", "The optical frequencies at Γ are without the shift of the longitudinal modes.", "On a superlattice under 10 Å across the displacements may be off by 5% or more, since it has few of the long waves on which they rest.", "The sums over the modes are given whether or not the crystal survives to each temperature, and leave out anharmonicity and thermal expansion.", "An instability between the calculated wavevectors could be missed, as could a weak one to a uniform strain.", "The Debye temperature is that of a Debye spectrum with the same mean frequency, and can lie far from the usual one, which rests on the sound waves.", "The dispersion's lines are in the reciprocal axes of the conventional cell, and run from Γ up to the wave that doubles the primitive cell. A point with * is interpolated, which is least sure for the lowest branches, and can make a real mode imaginary. At ζ = 0 the longitudinal modes have their shift for that direction. On a superlattice under 10 Å across, a low mode with * can be off by half or more, as one was in our test of HfVGe.", "The remaining notes are on the crystal's structure and ground state.", "The gap in r²SCAN is typically 20 to 30% too narrow, by our tests."], "values": {"has_imaginary_modes": false, "highest_frequency_cm-1": 400, "optical_frequencies_at_gamma_cm-1": [88, 88, 88, 88, 134, 134, 143, 150, 165, 165, 176, 176, 208, 262, 263, 277, 293, 313, 316, 316, 317, 317, 331, 331, 333, 333, 360], "highest_longitudinal_frequency_at_gamma_cm-1": 400, "frequencies_at_zone_boundary_cm-1": {"A": [38, 38, 55, 55, 71, 85, 114, 114, 124, 124, 170, 170, 174, 174, 192, 234, 264, 264, 286, 304, 316, 316, 317, 317, 332, 332, 333, 333, 358, 359], "M": [97, 99, 107, 109, 111, 135, 136, 143, 173, 185, 196, 196, 196, 218, 223, 227, 232, 251, 271, 285, 305, 305, 307, 312, 327, 329, 333, 341, 342, 373], "L": [99, 101, 107, 109, 113, 125, 136, 143, 175, 184, 195, 195, 197, 218, 224, 230, 235, 249, 276, 277, 305, 307, 308, 312, 327, 329, 333, 336, 347, 371]}, "dispersion_cm-1": {"(ζ, 0, 0)": {"ζ = 0": [0, 0, 0, 88, 88, 88, 89, 134, 143, 150, 159, 165, 165, 176, 181, 208, 262, 263, 277, 293, 313, 316, 316, 317, 326, 331, 333, 333, 360, 400], "ζ = 1/4*": [71, 81, 95, 95, 110, 127, 129, 132, 170, 171, 176, 182, 182, 195, 203, 227, 237, 249, 268, 270, 292, 293, 312, 316, 329, 331, 334, 352, 370, 386], "ζ = 1/2": [97, 99, 107, 109, 111, 135, 136, 143, 173, 185, 196, 196, 196, 218, 223, 227, 232, 251, 271, 285, 305, 305, 307, 312, 327, 329, 333, 341, 342, 373]}, "(ζ, ζ, 0)": {"ζ = 0": [0, 0, 0, 88, 88, 88, 89, 134, 143, 150, 159, 165, 165, 176, 181, 208, 262, 263, 277, 293, 313, 316, 316, 317, 326, 331, 333, 333, 360, 400], "ζ = 1/3*": [99, 110, 114, 114, 123, 123, 171, 182, 186, 186, 194, 194, 213, 213, 226, 226, 242, 243, 274, 274, 284, 284, 323, 327, 327, 329, 340, 340, 341, 341], "ζ = 1/2": [97, 99, 107, 109, 111, 135, 136, 143, 173, 185, 196, 196, 196, 218, 223, 227, 232, 251, 271, 285, 305, 305, 307, 312, 327, 329, 333, 341, 342, 373]}, "(0, 0, ζ)": {"ζ = 0": [0, 0, 0, 88, 88, 88, 88, 134, 134, 143, 155, 165, 165, 176, 176, 252, 263, 265, 277, 306, 316, 316, 317, 317, 331, 331, 333, 333, 358, 360], "ζ = 1/4*": [23, 23, 39, 70, 70, 104, 104, 115, 130, 130, 167, 167, 176, 176, 178, 243, 264, 264, 282, 305, 316, 316, 317, 317, 331, 331, 333, 333, 358, 359], "ζ = 1/2": [38, 38, 55, 55, 71, 85, 114, 114, 124, 124, 170, 170, 174, 174, 192, 234, 264, 264, 286, 304, 316, 316, 317, 317, 332, 332, 333, 333, 358, 359]}}, "density_of_states": {"bin_width_cm-1": 20, "percent_of_modes": [0, 0, 1, 1, 5, 10, 6, 3, 6, 9, 7, 7, 3, 6, 5, 8, 12, 5, 3, 1]}, "mean_frequency_cm-1": 226, "mean_frequency_by_element_cm-1": {"Sr": 119, "Mg": 234, "P": 243}, "debye_temperature_of_the_mean_frequency_K": 433, "widest_gap_cm-1": 0, "zero_point_energy_meV_per_atom": 42.0, "vibrational_free_energy_meV_per_atom": {"50 K": 42, "100 K": 40, "200 K": 27, "298 K": 4, "600 K": -107, "1000 K": -314}, "vibrational_entropy_J_per_K_mol_atoms": {"50 K": 1.6, "100 K": 6.9, "200 K": 18.0, "298 K": 26.5, "600 K": 42.9, "1000 K": 55.4}, "isochoric_heat_capacity_J_per_K_mol_atoms": {"50 K": 4.1, "100 K": 11.8, "200 K": 19.8, "298 K": 22.4, "600 K": 24.3, "1000 K": 24.7}, "isochoric_specific_heat_at_298_K_J_per_g_K": 0.671, "mean_on_site_force_constant_N_per_m": {"Sr": 81, "Mg": 90, "P": 119}, "rms_displacement_along_one_axis_at_298_K_Å": {"Sr": 0.089, "Mg": 0.105, "P": 0.088}, "rms_displacement_along_one_axis_at_0_K_Å": {"Sr": 0.042, "Mg": 0.06, "P": 0.051}, "rms_displacement_by_axis_at_298_K_Å": {"Sr": {"c": 0.089, "perpendicular to c": 0.089}, "Mg": {"c": 0.104, "perpendicular to c": 0.106}, "P": {"c": 0.086, "perpendicular to c": 0.088}}}, "structure": {"cell": {"a": 4.221, "c": 13.795}, "sites": [["Sr", "1a", 0, 0, 0], ["Mg", "1b", 0, 0, 0.5], ["Mg", "2d", "1/3", "2/3", 0.1974], ["Mg", "2d", "1/3", "2/3", 0.666], ["P", "2d", "1/3", "2/3", 0.3894], ["P", "2d", "1/3", "2/3", 0.8585]], "relaxed_in": "r²SCAN", "starting_structure": "a calculated one, made by putting other elements into a structure from the Materials Project or the Crystallography Open Database and relaxing it with the learned potential PET-OMat"}, "ground_state": {"method": "r²SCAN", "program": "dft", "energy_above_hull_meV_per_atom": 25, "magnetic_order": "none"}, "notes_on_the_results": {"notes": ["The zone's boundary is listed only where a wave doubles the cell. The softest mode there has 42% of its kinetic energy on Sr, 33% on P and 25% on Mg, and moves the atoms mostly perpendicular to c. Sr moves furthest.", "The spectrum has no gap wider than 6 cm⁻¹."]}, "run_times": {"this_property": ["r²SCAN single point (10 atoms, 256 k-points): 15 s on 4 vCPUs (AMD EPYC).", "r²SCAN single point, 39 runs: from 10 s (10 atoms, 256 k-points) to 36 s (20 atoms, 128 k-points) on 16 vCPUs (AMD EPYC), summing to 14 min.", "r²SCAN DFPT permittivity and Born charges with their ground state (10 atoms, 98 k-points, further k-points of its own for the field's response): 22 s on 16 vCPUs (AMD EPYC).", "phonopy, phonon spectrum and thermal properties from given force constants (10 atoms): 2 s on 4 vCPUs (AMD EPYC).", "phonopy, phonon density of states from given force constants (10 atoms): 2 s on 4 vCPUs (AMD EPYC).", "phonopy, phonon dispersion from given force constants (10 atoms): 2 s on 4 vCPUs (AMD EPYC).", "Together these used 3.8 vCPU-hours."]}}